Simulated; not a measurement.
{"formula": "MgZn3Se4", "space_group": "P-43m", "property": "a dopant's or impurity's charge states, levels and formation energy", "of": {"defect": "Be on Mg's site"}, "series": ["Guests on Mg's site in MgZn3Se4 (P-43m)", "Be on Mg's site in different crystals"], "results": {"r²SCAN": {"method": {"name": "r²SCAN supercell at one k-point, searched from several starting structures in PBEsol, corrected for its size, and set against HSE06's band edges, with the energies of the states that are stable or nearly so from a larger supercell of 96 atoms", "program": "VASP 6.6.1 for the supercells and the alignment of the band edges, and our DFT code for the host's permittivities, gap in HSE06 and competing phases, with our own scripts for the search, the relaxations and the size correction", "known_error": "As it's run here, against 16 measured levels of s and p elements on a site (12 in Si or Ge), this method was 0.09 eV off on average, or 7% of the gap (34% at worst), where guessing mid-gap is 31% off. That passed our mark. It gave no value for 2 more. The tests of the method as it's run here weren't blind: the calculation, and our rules for which values count, were refined after results on those cases had been seen, though nothing was fitted to them. Formation energies were checked only for 8 interstitial 3d metals in Si, and were 0.43 eV (16%) from measured ones on average, and mostly too low.", "formation_energies": "They are VASP's, all lowered by 0.02 eV, which is our DFT code's difference from it on single points at a charge of 0, each with its own elements. That is because VASP's PAW files here are lighter."}, "values": {"host_band_gap_in_HSE06_eV": 2.64, "stable_charges": [0], "transition_levels": [], "formation_energy_with_fermi_level_at_valence_band_top_eV": {"+2": 0.6, "0": 0.09}, "formation_energy_with_fermi_level_in_mid_gap_eV": 0.09, "growth_for_these_energies": {"favours_the_defect": "most", "chemical_potentials_from_elements_at_0_K_eV": {"Be": -0.17, "Mg": -1.24}, "in_equilibrium_with": ["the phases into which the crystal would decompose, in its place", "solid BeSe from the Materials Project", "solid MgSe from the Materials Project"]}}, "bader_charges": {"method": "Bader's partition of r²SCAN's density in our DFT code, on VASP's structures and spins, in units of e. They are usually much smaller than formal charges.", "by_the_cell's_charge": {"0": {"guest": 1.64, "atom_that_it_replaces": 1.64, "nearest_neighbours": [{"element": "Se", "count": 4, "mean_charge": -1.04, "in_the_perfect_crystal": -1.04}]}}}, "second_code": {"method": "Our DFT code repeated the stable states in r²SCAN as single points on VASP's structures and spins, with its own PAW files and its own energies of the elements. It then searched each for a lower electronic state, with the spin free and the atoms held. The structures, the band edges, any change in a larger supercell and any hydrogen-like estimate are taken from the first calculation, so those aren't checked.", "formation_energy_from_the_elements_in_mid_gap": {"VASP_eV": 1.19, "dft_eV": 1.16, "difference_as_percent": -2.0}, "search_by_charge": {"0": "It found no state more than 0.05 eV lower."}}}, "HSE06": {"method": {"name": "HSE06 supercell at one k-point, with the atoms relaxed from where r²SCAN left them after a search in PBEsol, and corrected for its size, with r²SCAN's changes of energy in a larger supercell of 96 atoms", "program": "Our DFT code, after the semilocal runs in VASP 6.6.1, with our own scripts for the search, the relaxations and the size correction", "known_error": "As it's run here, against 18 measured levels of s and p elements on a site (13 in Si or Ge), this method was 0.08 eV off on average, or 9% of the gap (36% at worst), and mostly too high, where guessing mid-gap is 32% off. That passed our mark. The tests of the method as it's run here weren't blind: the calculation, and our rules for which values count, were refined after results on those cases had been seen, though nothing was fitted to them."}, "values": {"host_band_gap_eV": 2.64, "stable_charges": [0], "transition_levels": []}}, "DD-RSH-CAM": {"method": {"name": "DD-RSH-CAM supercell at one k-point, with the atoms relaxed from where r²SCAN left them after a search in PBEsol, and corrected for its size, with r²SCAN's changes of energy in a larger supercell of 96 atoms", "program": "Our DFT code, after the semilocal runs in VASP 6.6.1, with our own scripts for the search, the relaxations and the size correction", "known_error": "As it's run here, against 16 measured levels of s and p elements on a site (13 in Si or Ge), this method was 0.10 eV off on average, or 10% of the gap (42% at worst), and mostly too high, where guessing mid-gap is 31% off. That passed our mark. It gave no value for 2 more. The tests of the method as it's run here weren't blind: the calculation, and our rules for which values count, were refined after results on those cases had been seen, though nothing was fitted to them."}, "values": {"host_band_gap_eV": 3.37, "stable_charges": [2, 0], "further_charges_may_be_stable": true, "transition_levels": [{"charges": "+2/0", "above_valence_band_eV": 0.07, "below_conduction_band_eV": 3.3}]}}}, "agreement": "The functionals r²SCAN, HSE06 and DD-RSH-CAM disagree on whether this defect can turn positive (a donor level): in r²SCAN and HSE06 it is stable at a charge of 0; in DD-RSH-CAM at +2 and 0. A level counts here however deep it is, and needn't dope the crystal. Further charges may be stable in DD-RSH-CAM. No level has a value in two of them. These results aren't independent: the hybrids start from r²SCAN's structures and spins, or from each other's, and try no other charge, and r²SCAN takes HSE06's band edges.", "formation_energy_from_the_elements_in_mid_gap": {"about": "The guest comes from its element at 0 K, and any atom that it replaces returns to its own, so no compound limits their chemical potentials. The Fermi level is in the middle of HSE06's gap, and each method has its own lowest charge there. The elements have r²SCAN's structures and magnetic orders in each method, but for weak moments and moves worth under 0.05 eV, and any change that r²SCAN found in a larger supercell is added in each. Unless it's noted otherwise, the r²SCAN and rev-vdW-DF2 values are VASP's, shifted by our DFT code's difference from it on single points in r²SCAN. The HSE06 value comes from the same code and supercells as its levels, with no dispersion forces. The rev-vdW-DF2 value comes from single points in VASP on r²SCAN's structures and spins, at each charge within 0.5 eV of the lowest in r²SCAN. HSE06's and rev-vdW-DF2's formation energies haven't been checked against measurements.", "r²SCAN": {"program": "VASP, shifted towards our DFT code", "charge": 0, "energy_eV": 1.16}, "HSE06": {"program": "our DFT code", "charge": 0, "energy_eV": 1.0, "by_charge_with_fermi_level_at_valence_band_top_eV": {"0": 1.0}}, "rev-vdW-DF2": {"program": "VASP, shifted towards our DFT code", "charge": 0, "energy_eV": 0.87}, "agreement": {"on_the_sign": "they agree", "spread_eV": 0.29, "spread_as_percent_of_the_mean_size": 29}}, "explaining_quantities": {"about": "These are for the first supercell, and the charges that came out stable, except those whose energy is only an estimate. Each functional relaxes from the last one's structure, and stops once it's predicted to gain under 8 meV more (16 in r²SCAN, after its first step), so distances may be a few hundredths of an Å off its own minimum, or still the last one's. One k-point can split bonds that should be equal, by as much as 6% for a soft centre in a narrow gap, and so a splitting of that size doesn't show a real distortion. A guest's move off its site may be false too. Orbitals are Kohn–Sham ones at the supercell's one k-point, which misses the band edges, and count from that functional's own valence-band top with no correction for the cell's charge, so they aren't transition levels. The nearest atoms needn't all be bonded.", "host_band_edges_on_r²SCAN's_structure_with_the_mean_potentials_aligned": {"r²SCAN": {"valence_band_top_eV": 0.0, "conduction_band_bottom_eV": 2.12}, "HSE06": {"valence_band_top_eV": -0.35, "conduction_band_bottom_eV": 2.29}}, "host_static_permittivity_in_r²SCAN_principal_values": [8.8, 8.8, 8.8], "r²SCAN": {"moments_and_shares": "within VASP's atomic spheres", "nearest_atoms_of_the_replaced_atom_Å": {"Se": [2.54, 2.54, 2.54, 2.54]}, "by_charge": {"0": {"no_atom_moved_in_this_functional": true, "nearest_atoms_Å": {"Se": [2.28, 2.28, 2.28, 2.28]}, "guest_off_its_site_Å": 0.01, "largest_move_of_a_host_atom_Å": 0.27, "the_cell's_moment_μB": 0, "highest_filled_orbital": {"eV": -0.38, "percent_on_the_guest": 0}, "lowest_empty_orbital": {"eV": 3.59, "percent_on_the_guest": 0}}}}, "HSE06": {"moments_and_shares": "Hirshfeld's and Voronoi's, in our DFT code", "nearest_atoms_of_the_replaced_atom_Å": {"Se": [2.54, 2.54, 2.54, 2.54]}, "by_charge": {"0": {"no_atom_moved_in_this_functional": true, "nearest_atoms_Å": {"Se": [2.28, 2.28, 2.28, 2.28]}, "guest_off_its_site_Å": 0.01, "largest_move_of_a_host_atom_Å": 0.27, "the_cell's_moment_μB": 0, "highest_filled_orbital": {"eV": -0.39, "percent_on_the_guest": 0}, "lowest_empty_orbital": {"eV": 4.18, "percent_on_the_guest": 0}}}}, "DD-RSH-CAM": {"moments_and_shares": "Hirshfeld's and Voronoi's, in our DFT code", "nearest_atoms_of_the_replaced_atom_Å": {"Se": [2.53, 2.53, 2.53, 2.53]}, "by_charge": {"+2": {"nearest_atoms_Å": {"Se": [2.17, 2.17, 2.29, 2.29]}, "guest_off_its_site_Å": 0.34, "largest_move_of_a_host_atom_Å": 0.91, "the_cell's_moment_μB": 0, "highest_filled_orbital": {"eV": -0.48, "percent_on_the_guest": 0}, "lowest_empty_orbital": {"eV": 2.95, "percent_on_the_guest": 1}}, "0": {"no_atom_moved_in_this_functional": true, "nearest_atoms_Å": {"Se": [2.26, 2.27, 2.27, 2.27]}, "guest_off_its_site_Å": 0.01, "largest_move_of_a_host_atom_Å": 0.27, "the_cell's_moment_μB": 0, "highest_filled_orbital": {"eV": -0.37, "percent_on_the_guest": 0}, "lowest_empty_orbital": {"eV": 4.9, "percent_on_the_guest": 1}}}}}, "structure": {"host": {"relaxed_in": "r²SCAN", "relaxed_by": "our DFT code", "cell": {"a": 5.738}, "sites": [["Mg", "1a", 0, 0, 0], ["Zn", "3c", 0, 0.5, 0.5], ["Se", "4e", 0.2562, 0.2562, 0.2562]], "starting_structure": "an ordered model of a disordered alloy, made by putting other elements into a structure from the Materials Project or the Crystallography Open Database and relaxing it with the learned potential PET-OMat"}, "defect_in_r²SCAN": {"supercell_vectors_Å": [[-5.738, -5.738, 5.738], [-5.738, 5.738, 5.738], [-5.738, 0.0, -11.475]], "the_16_nearest_atoms_from_the_guest_by_charge_Å": {"0": [["Se", -1.32, 1.31, -1.32], ["Se", 1.32, 1.32, 1.32], ["Se", -1.32, -1.31, 1.32], ["Se", 1.33, -1.31, -1.32], ["Zn", -2.81, 2.8, 0.02], ["Zn", 0.02, 2.79, -2.82], ["Zn", 2.82, 2.8, -0.02], ["Zn", 0.0, -2.81, -2.8], ["Zn", -2.81, -0.02, -2.8], ["Zn", -0.02, 2.8, 2.82], ["Zn", 2.82, -0.03, 2.81], ["Zn", 0.01, -2.82, 2.81], ["Zn", -2.81, -2.82, 0.0], ["Zn", 2.81, -2.82, 0.0], ["Zn", -2.82, 0.0, 2.83], ["Zn", 2.82, 0.0, -2.83]]}}}, "notes": {"on all the methods": ["Charges from +2 to −2 were calculated, in a supercell of 48 atoms whose images lie 9.9 Å apart. There, at one mean-value k-point, away from Γ, VASP relaxed 21 defect structures with PBEsol, and then, with r²SCAN, the best at each charge that the defect held. A relaxation stops, often at its first step in the second functional, once it is predicted to gain under 4 meV more in the first or 8 meV in the second (16 after its first step), and that gain is counted. One that runs out of steps may have up to 50 meV left. The size correction (after Kumagai and Oba) uses a static permittivity of 8.8. Of the structures in PBEsol, 4 began from random distortions, at a charge of 0. Where PBEsol left other forms near the best there, the lowest few were relaxed in r²SCAN too. Last, one in PBEsol began from the best structure of a nearby charge. That stage found no clearly lower state that is counted.", "An electron that might trap itself beside it wasn't sought.", "Only the nearest neighbours are listed, so longer bonds may be left out.", "Every value leaves out spin–orbit coupling, which in r²SCAN narrows the host's gap by 0.12 eV (6%).", "The host was relaxed with its symmetry kept. On a coarser k-mesh that both codes took, VASP's gap with the supercell's PAW files differs from our DFT code's in HSE06 by −0.017 eV (−0.7%), and in DD-RSH-CAM by −0.040 eV (−1.2%).", "DD-RSH-CAM's share of exact exchange comes from the electronic permittivity in r²SCAN, and wasn't made self-consistent. Fitted to the screening in the random-phase approximation on r²SCAN's bands, its inverse range is 1.21 Å⁻¹.", "The search can still miss a lower structure. In 91 settled defects of a random sample, twelve further random starting structures at each charge that they held lowered the least energy at some Fermi level by over 0.1 eV in 11, in r²SCAN's first supercell. The median of those falls was 0.4 eV (17% of the gap), and the largest 1.9 eV. Counting unstable charges too, 27 of 424 states fell by over 0.1 eV. This record's values include no such further random structures.", "To scale any error here, 0.1 eV is 3.8% of this crystal's gap in HSE06. The tests and other runs of ours that the methods' notes cite mostly used earlier builds of the programs."], "on r²SCAN": ["Aligned by the mean electrostatic potential, HSE06's valence-band top lies 0.35 eV below r²SCAN's, and its conduction-band bottom 0.17 eV above r²SCAN's, whose gap is 2.12 eV with the supercell's settings. Unless it is said below, a deep level stays put while those edges move, so its depth changes by that edge's shift.", "With r²SCAN, VASP also relaxed the states that are stable or nearly so in a larger supercell, of 96 atoms whose images lie 14.1 Å apart, and corrected them likewise. That changed their energies by 0.00 eV at 0. The results include those changes, while the structures are the first cell's. Any other charge takes the change of the nearest one that was repeated. Counting from the valence-band top, the first cell alone gave no level in the gap.", "The defect is neutral at every Fermi level, with no level in the gap. No positive state was found to be stable in the gap (though the crossing (+2/0) lies only 0.25 eV inside the valence band).", "At a charge of 0, it has 4 Se at 2.28 Å, where Mg had 4 Se at 2.55 Å.", "At a charge of +2 it or the atoms near it can rearrange, but the best such structure that was found misses being stable by 0.51 eV where it comes nearest: it has 4 Se at 2.19 to 2.31 Å, where Mg had 4 Se at 2.55 Å, and lies 0.3 Å off the site, and 2 Se atoms have moved 0.9 Å off their sites, and two Se have formed a bond of 2.43 Å.", "These energies put the crystal 14 meV per atom above its competing phases of other formulas, which is within the functional's error, so it is taken as level with them, which narrows the chemical potentials' range or fixes them.", "HSE06 often makes so wide a gap too narrow, by a few tenths of an eV or, in the widest, by over 2 eV, so levels may lie further from one edge or both than is given, and one just inside the true gap may be missed. The edges' error also passes into the formation energies of charged states, and of those with a shallow or localised carrier.", "The chemical potentials rest on energies at 0 K in r²SCAN, by our DFT code, of the elements, the host and any competing phases, each relaxed within its symmetry and searched for lower magnetic states in small cells. Those phases were picked from lists of known and predicted crystals by earlier calculations and learned potentials' estimates, so one may have been missed. Unmeasured cells that seem to be only the host with a little of the guest weren't counted.", "The formation energy depends only on the difference between the two chemical potentials, and other pairs may give the same."], "on HSE06": ["Our DFT code then relaxed the perfect cell and two of the defect's structures in HSE06, on the same lattice. The perfect cell's atoms hardly moved. The valence-band top and the gap of 2.64 eV are HSE06's by our DFT code for the crystal's own cell, whose atoms were relaxed likewise, but on a k-mesh and with its symmetry kept. That hardly changed the gap.", "At each structure's end our DFT code searched for a lower electronic state, with the net spin free. The atoms were held in that search, so it can miss a state that is lower only once they have moved. For the states that count it found none more than 0.03 eV lower.", "With r²SCAN, VASP also relaxed the states that are stable or nearly so in a larger supercell, of 96 atoms whose images lie 14.1 Å apart, and corrected them likewise. That changed their energies by 0.00 eV at 0. HSE06 wasn't run in that cell, and its energies at those charges are given the same changes. Any other charge takes the change of the nearest one that was repeated.", "The defect is neutral at every Fermi level, with no level found in the gap. No positive state was found to be stable in the gap (though the crossing (+2/0) lies only 0.20 eV inside the valence band). No negative state was found to be stable in the gap.", "Counting from the valence-band top, the study from r²SCAN's energies, in the same gap, has no level in the gap.", "At a charge of 0, it has 4 Se at 2.28 Å, where Mg had 4 Se at 2.55 Å.", "At a charge of +2 it can rearrange, but the best such structure that was found misses being stable by 0.40 eV where it comes nearest: it has 4 Se at 2.18 to 2.30 Å, where Mg had 4 Se at 2.55 Å, and lies 0.3 Å off the site, and 2 Se atoms have moved 0.9 Å off their sites, and two Se have formed a bond of 2.37 Å.", "The defect's own relaxation in HSE06 gained 0.01 eV at +2 and 0.00 eV at 0.", "HSE06 often makes so wide a gap too narrow, by a few tenths of an eV or, in the widest, by over 2 eV, so levels may lie further from one edge or both than is given, and one just inside the true gap may be missed."], "on DD-RSH-CAM": ["Our DFT code then relaxed the perfect cell and two of the defect's structures in DD-RSH-CAM, on the same lattice. The perfect cell's atoms moved by up to 0.02 Å, which gained 0.03 eV, and the defect's structures were given the same moves beforehand. The valence-band top and the gap of 3.37 eV are DD-RSH-CAM's by our DFT code for the crystal's own cell, whose atoms were relaxed likewise, but on a k-mesh and with its symmetry kept. That widened the gap by 0.01 eV. DD-RSH-CAM's share of exact exchange falls from 100% at short range to 17% at long range, which is the inverse of the crystal's electronic permittivity, and is half way between at 0.4 Å.", "At each structure's end our DFT code searched for a lower electronic state, with the net spin free. The atoms were held in that search, so it can miss a state that is lower only once they have moved. For the states that count it found none more than 0.03 eV lower.", "With r²SCAN, VASP also relaxed the states that are stable or nearly so in a larger supercell, of 96 atoms whose images lie 14.1 Å apart, and corrected them likewise. That changed their energies by 0.00 eV at 0. DD-RSH-CAM wasn't run in that cell, and its energies at those charges are given the same changes. Any other charge takes the change of the nearest one that was repeated.", "As the Fermi level rises through the gap, the defect's charge goes from +2 to 0. (+2/0) lies 0.07 eV above the valence-band top and 3.30 eV below the conduction-band bottom. It takes more than one electron at once, and there the charge +1 lies at most 0.07 eV higher (which is what a free hole adds to the charge of 0), so the size of any negative U isn't known. No negative state was found to be stable in the gap.", "Counting from the valence-band top, the study from r²SCAN's energies, in HSE06's gap of 2.6 eV, has no level in the gap.", "At a charge of 0, it has 4 Se at 2.27 Å, where Mg had 4 Se at 2.53 Å. At a charge of +2, it has 4 Se at 2.17 to 2.29 Å, where Mg had 4 Se at 2.53 Å, and lies 0.3 Å off the site, and 2 Se atoms have moved 0.9 Å off their sites, and two Se have formed a bond of 2.37 Å.", "The defect's own relaxation in DD-RSH-CAM gained 0.01 eV at +2 and 0.00 eV at 0.", "That near the valence-band top, and at so high a charge, (+2/0) may not lie in the gap at all, given the error of the correction for the cell's size.", "This Be has no valence electron left to give once the defect's charge is 0, so at +2 the further holes are on the host's atoms."]}, "run_times": ["HSE06 single point, with a search for lower states, in our DFT code (48 atoms): 113 s on 8 vCPUs (AMD EPYC).", "HSE06 relaxation, with a search for lower states, in our DFT code, 3 runs (48 atoms): 54 to 259 s each on 8 vCPUs (AMD EPYC, Intel Xeon).", "HSE06 band edges of the host in our DFT code (8 atoms): 8 s on 16 vCPUs (AMD EPYC).", "HSE06 relaxation of the host's own cell in our DFT code (8 atoms): 14 s on 8 vCPUs (AMD EPYC).", "HSE06 band edges of the host in our DFT code (8 atoms): 13 s on 8 vCPUs (AMD EPYC).", "DD-RSH-CAM single point, with a search for lower states, in our DFT code (48 atoms): 151 s on 8 vCPUs (AMD EPYC).", "DD-RSH-CAM relaxation, with a search for lower states, in our DFT code, 3 runs (48 atoms): 108 to 399 s each on 8 vCPUs (AMD EPYC, Intel Xeon).", "DD-RSH-CAM band edges of the host in our DFT code (8 atoms): 13 s on 16 vCPUs (AMD EPYC).", "DD-RSH-CAM relaxation of the host's own cell in our DFT code (8 atoms): 32 s on 8 vCPUs (Intel Xeon).", "DD-RSH-CAM band edges of the host in our DFT code (8 atoms): 18 s on 8 vCPUs (Intel Xeon).", "HSE06 single point of a reference in our DFT code, 2 runs (2 atoms): 12 to 17 s each on 8 vCPUs (AMD EPYC).", "r²SCAN single point, with a search for lower states, in our DFT code, 2 runs (48 atoms): 40 to 65 s each on 8 vCPUs (AMD EPYC, Intel Xeon).", "r²SCAN single point of a reference in our DFT code, 2 runs (2 atoms): 3 to 11 s each on 8 vCPUs (AMD EPYC, Intel Xeon)."]}